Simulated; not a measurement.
{"fragment": "SiH4", "formula": "SiH4", "covered_by": "Cl*, 8 in the cell, or 7.8 a nm²", "face": "Ir(111)", "about": "Part of a network of reactions for the thermal atomic layer deposition of Ir on itself. The slab was cut from the crystal at rev-vdW-DF2's lattice (a = 3.859 Å), and is 11.1 Å thick, with its lowest 67% of atoms held. In rev-vdW-DF2's tests of this slab with Cl, CO and an adatom, a finer k-mesh than the energies' moved an energy of adsorption by up to 0.02 eV (1.0%), a wider cell (where the site was the same) by 0.05 eV (2.3%), and more held layers by 0.06 eV (2.9%), where the percentages are of those energies' mean size.", "method": "Plane-wave PAW DFT in our DFT code. rev-vdW-DF2 made the structures and vibrations, from starts that learned potentials proposed, and r²SCAN+rVV10, optB88-vdW and RPBE are single points on those structures. optB88-vdW is close kin to rev-vdW-DF2, so their agreement shows little. RPBE has no dispersion, so it binds large fragments too weakly, to the slab and to each other. A star marks what is adsorbed. Energies are electronic, with no zero-point energy unless they say so. PET-MAD ran with D3 dispersion. The slab is Ir96, with its lowest 64 atoms held, in a cell of 1.03 nm² by 30 Å, with a dipole correction. Its k-mesh is 2×2 shifted for structures and 3×3 shifted for energies, which are extrapolated from a Gaussian smearing of 0.2 eV. Each energy had a search for lower electronic states. rev-vdW-DF2's also tested for a magnet, and the other methods have spin only where it found one. In a bond or a structure the slab's atoms are marked (s) and the layer's (l), and z is from the slab's highest atom under the layer alone. Atoms count as bonded within 1.22 times the sum of their covalent radii plus 0.1 Å, and hollows of different stacking aren't told apart. Wavenumbers are with the slab held still, so by the reduced mass the stretch of a bond to one of its atoms is too low, by up to about half where that atom is much the lighter. The layer is held still too, so the stretch of a heavy atom's bond to one of its light atoms can be several times too low. The layer's copies are spectators, and whatever the equation names is added to them. Every structure has that same count, which stay whole on the slab but are arranged anew, and its energy is taken against the layer alone, as its own search arranged it, which needn't be the lowest way. What is added can squeeze the spectators into the rest of a small cell, which can cost more than on a wide face at this coverage. Only a metal atom that is added, bare or in a complex, may bond to spectators, and not if one of its ligands is their like. Any other bond to one counts as another species, and so as another step. Whether such a layer would form, or last at a process's temperature, isn't tested here.", "the_layer_alone_in_rev-vdW-DF2": {"copies_by_their_bonds": {"Cl to 1 Ir": 4, "Cl to 3 Ir": 4}}, "known_errors": ["Against 9 binding energies of H, O and small molecules on Ru, Rh and Ir, derived from measurements, the mean absolute error was 0.33 eV (29% of the mean size) in rev-vdW-DF2, 0.49 (43%) in r²SCAN+rVV10, 0.33 (29%) in optB88-vdW and 0.29 (25%) in RPBE. In rev-vdW-DF2, all of them were too strong. RPBE's error is mostly that of NH₃ and two alkanes, which it binds too weakly or not at all. In rev-vdW-DF2, 7 differences between them of over 0.2 eV (0.61 on average) were 25% off, and 100% had the right sign. So rev-vdW-DF2 missed our pass mark (0.2 eV and 25%, with differences under 50% off and 85% right in sign). Trends between faces are barely tested. No measured case had a halogen, a precursor or a large ligand, or was on Mo or a compound.", "That check is of clean faces. Among spectators only two values were checked, water's binding among O on Ru and CO's barrier to burning among O on Rh (with 0.44 of a layer, against the measured 0.5), and the mean absolute error was 0.18 eV (20% of the mean size) in rev-vdW-DF2, 0.33 (37%) in r²SCAN+rVV10, 0.18 (21%) in optB88-vdW and 0.27 (30%) in RPBE. These are too few for a pass.", "A lower arrangement may exist. A fragment that is no step's reactant has seldom had such a start.", "Of 161 random states and tops on covered faces, a search twice as long from another seed found one lower by over 0.1 eV for 29 (18%), by 1.12 eV at most, and only a higher one for 25. It found one for 1 of the 2 that had none.", "In 14 random cases with no spin in the narrower cells, VASP's r²SCAN+rVV10 gave the saddles' heights over their two ends within 0.008 eV of this program's on average (1.0% of their mean size), and 0.04 eV at worst."], "search": "The learned potential PET-MAD relaxed 56 starts, and then 32 changes to the lowest. The starts brought the free molecule down onto the layer or into a hole in it, so a lower form may lie behind a barrier. Some were set aside, as it broke up (6 starts); it bonded to a spectator (3 starts). Another learned potential relaxed the lowest again. DFT relaxed 7 of the proposed structures.", "reaction": "SiH4(g) → SiH4*", "its_energy_eV": {"covered": {"rev-vdW-DF2": -0.18, "r²SCAN+rVV10": -0.2, "optB88-vdW": -0.24, "RPBE": 0.1, "range": "0.34 eV, 189% of their mean size (0.06 eV without RPBE)", "signs": "differ, but only by RPBE's"}}, "in_rev-vdW-DF2": {"bonded": "it lies clear of the slab", "bonds_to_the_slab_Å": "none, and the nearest contact is 4.32 Å", "own_bonds_Å": {"Si1–H2": 1.49, "Si1–H3": 1.49, "Si1–H4": 1.49, "Si1–H5": 1.49}, "bader_charge_e": 0.01, "bader_charges_e": {"Si1": 2.62, "H2": -0.65, "H3": -0.65, "H4": -0.65, "H5": -0.66}, "work_function_eV": {"the_layer_alone": 6.01, "with_it": 5.99}, "wavenumbers_cm-1": "26 42 54 77 120 133 878 880 885 945 947 2164 2172 2177 2178", "to_the_nearest_spectators_Å": ["H4–Cl(l) 3.18", "H4–Cl(l) 3.41", "H2–Cl(l) 3.58"], "structure_Å": "Si1 0.00 0.00 5.15; H2 -0.76 -1.17 4.62; H3 -0.94 1.12 5.42; H4 1.01 0.43 4.14; H5 0.69 -0.38 6.41; Cl(l) 3.53 1.08 2.31; Cl(l) 0.79 2.93 1.83; Cl(l) -1.94 -3.65 2.31"}, "notes": ["On the clean face it relaxed to SiH* + 3 H*."], "doubts": ["Some of these results are doubtful; see the notes after them."], "notes_on_the_results": {"doubts": ["SiH4* has a pose 1.08 eV lower in rev-vdW-DF2 that counts as broken, though its Si–H distance is only 1.98 Å, so its energy depends on where a bond is taken to end.", "In rev-vdW-DF2 5 of 7 starts of SiH4* didn't stay as they were. The lowest of those became SiH* + 3 H*, 1.34 eV below the given state, which may be short-lived.", "On PET-MAD 9 of 56 starts of SiH4* broke up, so it may split where it reaches the slab, as most of those starts put it in a ready hole in the layer. Its state is only the lowest that stayed whole."]}, "run_times": ["a search for a fragment's layers with the learned potential PET-MAD (112 atoms): 2,053 s on 16 vCPUs (AMD EPYC).", "anneals by molecular dynamics, and relaxations with a learned potential, and not DFT (104 atoms): 101 s on one shared H100.", "relaxations with a learned potential, and not DFT, 2 runs (104 to 109 atoms): 1 s each on one shared H100.", "rev-vdW-DF2 relaxation of a slab in our DFT code, 11 runs (104 to 109 atoms): 65 to 373 s each on 16 vCPUs (AMD EPYC, Intel Xeon).", "rev-vdW-DF2 single point on a slab in our DFT code, with a search for lower electronic states, 6 runs (104 to 109 atoms): 75 to 780 s each on 16 vCPUs (AMD EPYC, Intel Xeon).", "a search for a fragment's poses with the learned potential PET-MAD (101 atoms): 198 s on 16 vCPUs (AMD EPYC).", "a search for a fragment's poses among spectators with the learned potential PET-MAD (109 atoms): 1,240 s on 16 vCPUs (Intel Xeon).", "r²SCAN+rVV10 single point on a slab in our DFT code, with a search for lower electronic states, 4 runs (104 to 109 atoms): 242 to 378 s each on 16 vCPUs (AMD EPYC, Intel Xeon).", "optB88-vdW single point on a slab in our DFT code, with a search for lower electronic states, 4 runs (104 to 109 atoms): 56 to 183 s each on 16 vCPUs (AMD EPYC, Intel Xeon).", "RPBE single point on a slab in our DFT code, with a search for lower electronic states, 4 runs (104 to 109 atoms): 60 to 81 s each on 16 vCPUs (AMD EPYC, Intel Xeon).", "rev-vdW-DF2 force constants of an adsorbate by finite differences in our DFT code (109 atoms): 820 s on 16 vCPUs (AMD EPYC).", "rev-vdW-DF2 relaxation with a molecule's height held in our DFT code, with the learned potential PET-MAD choosing the steps, 2 runs (109 atoms): 361 to 397 s each on 16 vCPUs (AMD EPYC)."]}